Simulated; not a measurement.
{"formula": "BaMnO3", "space_group": "P6_3/mmc", "property": "magnetocrystalline anisotropy and orbital moments", "method": {"name": "r²SCAN with spin–orbit coupling, in the projected form, by second variation", "program": "dft", "known_error": "On insulators with first-row d³ or high-spin d⁵ ions in our tests, it missed the measured anisotropy by up to 0.35 meV per magnetic atom. On eight of those in the DFT code, second variation missed by up to 0.13 meV, which was half of that crystal's measured value, and gave the wrong sign for one with a tiny anisotropy. r²SCAN has no unique form for spins that can tilt. On 60 random magnets with small cells, in the DFT code but with older PAW data and coarser k-meshes, the spin–orbit part in its multicollinear form, which we trust less, differed from the projected form's by a median of 21%, and had the other sign for 6. In the projected form, second variation came within 10% of self-consistent runs for 56 of the 58 of those that had both."}, "notes": ["The anisotropy is for 0 K, and includes the dipolar energy. We haven't tested the orbital moments against measurements.", "The remaining notes are on the crystal's structure and ground state.", "In our tests on oxides, the gap in r²SCAN with a U missed measured ones by 0.5 eV on average, and was about as often too wide as too narrow.", "r²SCAN+U can choose the wrong magnetic order, or give one to a crystal that really has none."], "caution": "Some of these results are doubtful; see the notes after them.", "structure": {"cell": {"a": 5.682, "c": 18.809}, "sites": [["Ba", "2a", 0, 0, 0], ["Ba", "2b", 0, 0, 0.25], ["Ba", "4f", "1/3", "2/3", 0.1278], ["Mn", "4f", "1/3", "2/3", 0.5531], ["Mn", "4f", "1/3", "2/3", 0.6849], ["O", "6g", 0.5, 0, 0], ["O", "6h", 0.5178, 0.0356, 0.25], ["O", "12k", 0.1866, 0.3732, 0.6205]], "relaxed_in": "r²SCAN+U (U = 1.7 eV on Mn)", "starting_structure": "a measured one from the Crystallography Open Database"}, "values": {"anisotropy_constant_MJ_per_m3": -0.22, "anisotropy_energy_meV_per_magnetic_atom": -0.091, "easy_plane_at_right_angles_to": "c", "direction_is_clear_of_the_known_error": false, "orbital_moments_μB": {"spins along c": {"Mn1": -0.013, "Mn2": -0.01}, "spins along a": {"Mn1": -0.013, "Mn2": -0.011}}}, "ground_state": {"method": "r²SCAN+U", "program": "dft", "energy_above_hull_meV_per_atom": 0, "magnetic_order": "antiferromagnetic"}, "notes_on_the_results": {"notes": ["In the calculated order, spins are opposed in all of the Mn2–Mn2 pairs at 2.45 Å and in all of the Mn1–Mn2 pairs at 2.48 Å. An element's sites are numbered as they come in the structure. The real crystal's pattern can be another.", "Spin–orbit coupling is added to the collinear state by second variation. In r²SCAN the spin moments within atomic spheres are Mn1 ±2.44, Mn2 ±2.40, O3 ±0.03 μB. This calculation leaves out the U, so its moments and gap differ from the ground state's. Without spin–orbit coupling, and on a rough k-mesh, the gap is about 2.5 eV.", "The spins come out lying in the plane at right angles to c. Along c they cost 0.091 meV per magnetic atom more, so K = −0.221 MJ/m³. In our tests on insulators semilocal functionals have missed by as much as this K, so which direction is easiest is in some doubt.", "In meV per magnetic atom, the energy along a less that along c is made of −0.040 from spin–orbit coupling in second variation and −0.050 from the dipolar fields between the atoms (without a sample's shape). Half the change in each element's spin–orbit energy is Ba +0.002, Mn −0.043, O +0.001. That splits what two elements cause together equally between them, and would add up to the first part if second order were exact.", "Orbital moments are means over a site's atoms, projected on orthogonalised (Löwdin) atomic orbitals, in second variation, and positive where parallel to the atom's spin.", "The dipolar part is summed over the spin density of the run without spin–orbit coupling. It leaves out each atom's field on itself, taking an atom to be all the points that lie nearest to it. With touching spheres as the atoms, it would be −0.054 meV per magnetic atom, in place of −0.050.", "In its projected form, r²SCAN sees the spin density only along the direction that is being tested, so a tilt of the spins away from that direction has no exchange field.", "The finest k-mesh has 256 points, with a smearing of 0.05 eV. The directions are compared by their free energies at that smearing. The PAW data and the cutoff, of 594 eV, are the defaults of the DFT code."]}, "run_times": {"this_property": ["r²SCAN single point (40 atoms, 32 k-points, spin-polarised): 22 s on 8 vCPUs (Intel Xeon).", "NumPy and SciPy, dipolar sum over the spin density: 30 s on 8 vCPUs (Intel Xeon).", "r²SCAN single point with force-theorem magnetic anisotropy, continued from the converged state, 2 runs (40 atoms, 32 k-points, spin-polarised): 1.8 min and 5.2 min (256-point k-mesh for the non-self-consistent bands) on 8 vCPUs (Intel Xeon).", "Together these used 62 vCPU-minutes."]}}